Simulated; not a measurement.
{"formula": "USnO", "space_group": "P4/nmm", "property": "a calculation that gave no result", "of": {"calculation": "a Mössbauer calculation", "settings": {"element": "Sn"}}, "method": {"name": "a Mössbauer calculation, for the crystal as relaxed in r²SCAN", "program": "dft"}, "notes": ["The remaining notes are on the crystal's structure and ground state.", "A partly filled 5f shell has several states in r²SCAN, and a calculation can end in one that is up to 0.1 eV per atom above the lowest, with another gap and another ranking of the magnetic orders. In our tests, r²SCAN's volumes for metals with moments on uranium ran from 4% too small to 7% too large.", "DFT can miss strong correlation in the 5f bands of uranium, so the real states at the Fermi level may be quite different.", "Without a U, r²SCAN can turn an insulating oxide or halide with moments into a metal.", "r²SCAN can give a metal moments that are too large, or that the real one lacks, and can choose the wrong order."], "caution": "The crystal's structure or ground state is in some doubt; see the notes after the results.", "structure": {"origin_choice": 2, "cell": {"a": 3.994, "c": 7.888}, "sites": [["U", "2c", 0.25, 0.25, 0.1544], ["Sn", "2c", 0.25, 0.25, 0.5777], ["O", "2a", 0.75, 0.25, 0]], "relaxed_in": "r²SCAN", "starting_structure": "a calculated one from the Alexandria database"}, "ground_state": {"method": "r²SCAN", "program": "dft", "energy_above_hull_meV_per_atom": 31, "magnetic_order": "ferromagnetic", "kind_of_order_is_decided_in_this_method": false}, "notes_on_the_results": {"notes": ["It was stopped before it finished.", "The remaining notes are on the crystal's structure and ground state.", "The ground state's moments on uranium are the spins alone, without the orbital moments that spin–orbit coupling brings. The real moments on uranium, and their order, may be quite different, and in many such metals they vanish.", "The magnetic order is undecided, since an order that lay near or below parallel spins in rougher runs has no final run on this structure.", "A distortion to a lower symmetry shifts atoms by up to 0.03 Å, which is averaged out in the structure that is given.", "Spin–orbit coupling takes the ground state's density of states at the Fermi level from 0.51 to 0.63 per eV per atom."]}, "run_times": {"this_calculation": ["r²SCAN single point with electric field gradients, with its SCF unconverged, 4 runs (24 atoms, spin-polarised): from 21 min (240 k-points) to 52 min (384 k-points) on 16 vCPUs, summing to 2.3 h.", "r²SCAN single point with electric field gradients, out of memory (24 atoms, 384 k-points, spin-polarised): 2 s on 32 vCPUs (AMD EPYC).", "Together these used 36 vCPU-hours."]}}